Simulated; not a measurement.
{"formula": "Ag2Al2Te3S", "space_group": "C2", "property": "point defect", "of": {"defect": "Te vacancy", "site": ["Te", "2a", 0, 0.7032, 0]}, "method": {"name": "r²SCAN+rVV10 supercell at one k-point, searched from several starting structures in PBEsol, corrected for its size, and set against HSE06's band edges", "program": "VASP 6.6.1, with our DFT code for the band edges and the permittivity, and pydefect 0.10.1 for the correction", "known_error": "Seven anion vacancies' levels were 0.6 eV from measured ones on average; formation energies were 0.5 eV off for Schottky and Frenkel pairs, nearly all in halides, and a like calculation of neutral oxygen vacancies was 0.8 eV off."}, "notes": ["Charges from +2 to −2 were calculated, in a supercell of 48 atoms whose images lie 11.5 Å apart. There, at one mean-value k-point, away from Γ, VASP relaxed 17 defect structures with PBEsol, and then, with r²SCAN+rVV10, the best at each charge that the defect held. A relaxation stops, often at its first step in the second functional, once it is predicted to gain under 4 meV more in the first or 8 meV in the second, and that gain is counted. One that runs out of steps may have up to 50 meV left. The size correction (after Kumagai and Oba) uses a static permittivity of 8.9 to 9.5 by axis. Of two sites it is on the one that is lowest at a charge of +2, by 0.35 eV in PBEsol. Its other charges were started only there, and on another site its levels may differ.", "The remaining notes are on the crystal's structure and ground state.", "r²SCAN+rVV10 puts Cu's and Ag's filled d levels too high, so such a compound's gap is typically 0.6 to 1.1 eV too narrow, and can close."], "caution": "Some of these results are doubtful; see the notes after them.", "structure": {"cell": {"a": 12.931, "b": 6.252, "c": 6.12, "beta": 116.75}, "sites": [["Ag", "4c", 0.1121, 0, 0.8313], ["Al", "4c", 0.1183, 0.4647, 0.3849], ["Te", "2a", 0, 0.7032, 0], ["Te", "4c", 0.2476, 0.2207, 0.2635], ["S", "2b", 0, 0.2751, 0.5]], "relaxed_in": "r²SCAN+rVV10", "starting_structure": "a calculated one, made by putting other elements into a structure from the Materials Project or the Crystallography Open Database and relaxing it with the learned potential PET-OMat"}, "values": {"host_band_gap_eV": 2.15, "stable_charges": [2, 0, -1, -2], "transition_levels": [{"charges": "+2/0", "above_valence_band_eV": 0.41, "below_conduction_band_eV": 1.75}, {"charges": "0/-1", "above_valence_band_eV": 1.38, "below_conduction_band_eV": 0.77}, {"charges": "-1/-2", "above_valence_band_eV": 1.67, "below_conduction_band_eV": 0.48}], "formation_energy_with_fermi_level_at_valence_band_top_eV": {"+2": 1.4, "+1": 2.46, "0": 2.21, "-1": 3.59, "-2": 5.26}, "formation_energy_with_fermi_level_in_mid_gap_eV": 2.21, "growth_for_these_energies": {"favours_the_defect": "most", "chemical_potentials_from_elements_at_0_K_eV": {"Te": -0.24}, "in_equilibrium_with": ["the phases into which the crystal would decompose, in its place", "elemental Ag", "solid Ag₂Te from the Materials Project"]}, "opposite_growth": {"chemical_potentials_from_elements_at_0_K_eV": {"Te": 0.0}, "in_equilibrium_with": ["the phases into which the crystal would decompose, in its place", "elemental Te"], "adds_to_formation_energy_eV": 0.24}, "unpaired_electrons": {"+2": 0, "0": 0, "-1": 1, "-2": 0}, "capture_of_a_carrier": {"charge_before": -1, "captures": "hole", "zero_phonon_line_eV": 1.38, "relaxation_energy_eV": 0.36, "mean_phonon_energy_meV": null, "huang_rhys_factor": null, "classical_barrier_to_nonradiative_capture_eV": null, "emission_peak_if_radiative_eV": 1.02, "emission_width_at_300_K_eV": 0.33}}, "ground_state": {"method": "r²SCAN+rVV10", "program": "our DFT code", "energy_above_hull_meV_per_atom": 37, "magnetic_order": "none"}, "notes_on_the_results": {"notes": ["Aligned by the mean electrostatic potential, HSE06's valence-band top lies 0.35 eV below r²SCAN+rVV10's, and its conduction-band bottom 0.12 eV above r²SCAN+rVV10's, whose gap is 1.69 eV with the supercell's settings. These values leave out spin–orbit coupling, which narrows the ground state's gap by 0.09 eV. Unless it is said below, a deep level stays put while those edges move, so its depth changes by that edge's shift.", "The level (+2/0) takes more than one electron at once (negative U), and there the charge +1 lies 0.66 eV higher.", "At a charge of +2, one Al atom nearby moves 1.0 Å away from the site, and then has 1 S at 2.21 Å and 2 Te at 2.56 Å, while one other Al atom moves 1.0 Å away from the site. At a charge of 0, one Ag atom nearby moves 1.8 Å towards the site, and then has 1 Ag at 2.62 Å, 1 Te at 2.80 Å and 2 Al at 2.83 to 2.87 Å, while one other Ag atom moves 1.8 Å towards the site. At a charge of −1, with one unpaired electron and 66% of the atoms' spin on two Ag, two Al and two Te, one Ag atom nearby moves 2.2 Å, into the empty site, and then has 2 Al at 2.59 to 2.65 Å and 1 Ag at 2.73 Å, while one other Ag atom moves 1.3 Å. At a charge of −2, one Ag atom nearby moves 2.5 Å, into the empty site, and then has 2 Al at 2.46 to 2.59 Å and 1 Ag at 2.72 Å, while one other Ag atom moves 1.4 Å.", "These energies put the crystal 37 meV per atom above its competing phases of other formulas, so it is taken as level with them, which narrows the chemical potentials' range or fixes them.", "At a charge of −1 the defect can capture a hole from the valence-band top, which frees 1.38 eV. The atoms then rearrange, by 18.8 amu^½ Å in mass-weighted distance, and give 0.36 eV to phonons, so the emission peaks at 1.02 eV. Of that relaxation, 0.05 eV is the correction for the cell's size, mostly for the ions' polarisation beyond it. The motion and its forces are only those within the cell. An atom moves by 1.5 Å or more, so that distance is too long if a like site lies nearer. By the forces that set off that motion, the phonons' mean energy is 17 meV, and so the Huang–Rhys factor is 21. That makes the band 0.19 eV wide at half its height in the cold, and 0.33 eV at 300 K. The two states' parabolas cross 0.73 eV up, which is the classical barrier to capture without light. Any error in HSE06's gap passes into these energies. One pair of parabolas doesn't describe so long a move, so the phonons' energy, the Huang–Rhys factor and the barrier can't be trusted. In our tests in GaN, this method's emission peaks were 0.15 to 0.9 eV too low.", "At a charge of −1 and −2 it has in effect become Ag on Te's site beside a vacancy of Ag. No barrier to that change was calculated, so a plain vacancy may persist, with other levels. Only the nearest neighbours are listed, so longer bonds may be left out."]}, "run_times": {"this_property": ["Our DFT code, r²SCAN single point, 2 runs (8 atoms): 8 s (48 k-points) and 11 s (180 k-points) on 4 vCPUs.", "Our DFT code, r²SCAN single point with band energies, 3 runs (8 atoms): from 8 s (48 k-points, bands at 5 k-points) to 20 s (48 k-points, bands at 106 k-points) on 4 vCPUs, summing to 36 s.", "Our DFT code, HSE06 single point with band energies (8 atoms, 50 k-points, bands at 4 k-points): 2.2 min on 16 vCPUs (AMD EPYC).", "Our DFT code, r²SCAN DFPT Γ-point phonons, permittivity and Born charges with their ground state (8 atoms, 72 k-points, further k-points of its own for the field's response): 76 s on 16 vCPUs (Intel Xeon).", "pydefect, finite-size charge corrections, 18 runs: 1 to 4 s each on 4 vCPUs, summing to 40 s.", "Its runs, timed or not, include those on the perfect crystal, and any on an element, but not those behind its hull of competing phases."]}}